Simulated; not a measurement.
{"reaction": "[TiF₂(OH)₂(H₂O)₂] + H⁺ + e⁻ ⇌ [TiF₂(OH)(H₂O)₃]", "what": "Reduction of Ti(IV) with 2 × fluoride, at a net charge of 0, to Ti(III), with a proton for each electron", "ligand": {"name": "fluoride", "as_a_neutral_molecule": "HF", "SMILES_without_its_movable_protons,_and_with_its_donors_numbered": "[F-:1]"}, "about": "An equilibrium in water at 25 °C and infinite dilution, of the sort that decides what wet etches, cleans and polishes dissolve and keep in solution. A complex here has one central atom, and is given in its lowest form found, with whatever number of bound waters that has. Ions and ligands are crossed to fill series, so many of these species would really precipitate, polymerise or react further, or form too slowly to be seen, and none of that is considered.", "series": ["Reduction of M(IV) with 2 × fluoride, at a net charge of 0, to M(III), with a proton for each electron", "Reduction of Ti(IV) with 2 × L, at a net charge of 0, to Ti(III), with a proton for each electron", "Reduction of Ti(IV) with n × fluoride, at a net charge of 0, to Ti(III), with a proton for each electron", "Reduction of Ti(IV) with 2 × fluoride, at a net charge of q, to Ti(III), with a proton for each electron"], "method": {"solvent": "There are two models of the water, both inside a continuum. The fuller one gives each solute 12 explicit outer waters, beyond any that are bound to its centre. The other has no outer waters. The continuum has no hydrogen bonds, and hydrates small or highly charged ions too weakly, so without outer waters a reaction that neutralises charge is often too favourable by many powers of ten.", "structures": "The learned potential OrbMol-v2, with a cheap continuum and corrections from DFT, searched the number of bound waters, the donors, the protons' places, the shape and the conformation. The lowest forms were then relaxed in B3LYP-D4 by PySCF, in C-PCM water with SMD's radii, with def2-SVP on H to F, def2-TZVP on heavier atoms (less the main groups' f functions), and diffuse functions on N, chalcogens and halogens. They were ranked by their free energy in ωB97M-V, the main method, less 8 kJ/mol for each bound water, which is our estimate of its gain from outer waters. The lowest was given outer waters, as were any close second and any likely form with one or two more bound waters, which may last only among outer ones. The lowest of those was then taken, by that method and the potential's vibrations, or by DFT's own where those were in doubt. It's used in every method. The model with no outer waters uses the form from which that cluster was begun, which needn't be its own lowest. Except under its clusters, a species is described below as it is with no outer waters.", "outer_waters": "The learned potential searched about 250 arrangements of the outer waters on that form, and B3LYP-D4 relaxed the whole of the likeliest cluster in which the solute keeps its protons and ligands. Its vibrations are from one-sided differences of DFT's forces, less the potential's estimate of their anharmonic error. A solute X has the chemical potential of X(H₂O)₁₂, less that of (H₂O)₁₂ at a twelfth of the liquid's concentration. One minimum so stands for the liquid's many arrangements. Bound waters may come off as it relaxes, which leaves more than 12 outer ones, and those further ones are subtracted at water's own chemical potential. The solute's conformation isn't searched again among the waters, so it may keep an inner hydrogen bond that they would really open. A free ligand, or an ion with only water's ligands, usually has the mean of two or three independent searches. Any CCSD(T) value with outer waters is ωB97M-V's, plus what CCSD(T) changes in the reaction without them, in which each proton is for this counted as H₃O⁺ less H₂O. There is none if a species has another form among the waters.", "free_energies": "All methods share the terms for nuclear motion: a rigid rotor with B3LYP-D4's unscaled harmonic vibrations, from differences of its forces, with Grimme's free-rotor entropy for modes under about 100 cm⁻¹. Small imaginary wavenumbers, which waters' nearly free turns often give, count as real. The terms include the spin's multiplicity and the symmetry number, which for a complex and its clusters is that of its donors on the nearest ideal polyhedron, halved if it's chiral and its ligand isn't. A linear complex has the whole molecule's, if that is larger. Other forms, conformers and orbital degeneracy aren't counted. Solutes are at 1 mol/L, and water is the pure liquid.", "stand_ins": "So it searched again, with a closed-shell element standing in for the centre, for the outer waters of [TiF₂(OH)₂(H₂O)₂], and for the outer waters of [TiF₂(OH)(H₂O)₃]. DFT relaxed both results with the real element, and the second was taken if it was clearly lower or a new form.", "energies": "Final energies are single points by PySCF, in the def2-TZVPD basis with density fitting, in SMD's continuum of water at 25 °C, with SMD18's radii for Br and I and at least 2 Å for each metal. Elements past Kr have def2's scalar-relativistic core potentials, and there is no other relativity, no spin–orbit coupling and no counterpoise correction. The second continuum is C-PCM, with 1.2 times the van der Waals radii (1.32 Å for H, and at least 2.4 Å for metals) and no surface tensions. The values in a vacuum are on the same structures. There most ions with two or more negative charges don't bind their last electrons, which only the basis holds in. Open shells are unrestricted. Several fillings of the centre's open shell were tried where its levels lie close.", "water": "With outer waters, a water molecule's chemical potential is the step from (H₂O)₁₂ to (H₂O)₁₃, by the means of about 16 searches of each. Without them, it's that of one molecule in the continuum, at 55.34 mol/L.", "electrons": "The electron is at the standard hydrogen electrode, with H₂ gas at 1 bar calculated in the same method.", "properties": "Charges, spins and Wiberg's bond orders are of ωB97M-V's orbitals in SMD, in intrinsic atomic orbitals that are built on the free atoms' Hartree–Fock orbitals. The frontier levels are that calculation's too, where the lowest empty one is often a diffuse state, and the dipole is about the centre of mass.", "tests": "Of 464 species that were searched again with twice the starts, 13 came out over 14 kJ/mol lower with outer waters, which is 2.5 powers of ten in a constant, and 13 as much higher. The largest fall was 25 kJ/mol. Of 925 searches of outer waters on ions that had several, 1 ended over 25 kJ/mol above their middle one, or the lower of two. Such a stray is left out, but wouldn't be noticed in a complex with a ligand, which nearly always has only one. In 189 reactions with no outer waters, ωB97M-V/def2-QZVPPD was 2.9 kJ/mol from the main method on average (4.2% of their free energies' mean size). In 189 reactions with no outer waters, ωB97M-V by Psi4 was 0.9 kJ/mol from the main method on average (1.3% of their free energies' mean size).", "runs": "The runs below include those on rival forms, whose warnings needn't apply to the forms that are used."}, "results": [{"model": "with 12 outer waters", "equation": "[TiF₂(OH)₂(H₂O)₂] + H⁺ + e⁻ ⇌ [TiF₂(OH)(H₂O)₃]", "known_error": "Against 76 potentials that were measured, or follow from measured constants, ωB97M-V's values with 12 outer waters were 0.20 V off on average (34% of their mean size), with a mean error of +0.12. The other methods' average misses were: PBE0-D3(BJ) 0.19, r²SCAN-D4 0.31, CCSD(T) 0.08 (on 12). Between like-charged cases that differ only in the ion or the ligand, the 104 changes were off by 35% of their measured mean size, and 96% of the 83 of 0.2 V or more had the right sign. Within one oxidation state, the 46 changes were off by 14% of their measured mean size, and 100% of the 35 of 0.2 V or more had the right sign. The check of ωB97M-V, whose marks were 0.3 V, 50% and 85%, was passed. For the 4 with this case's charges, the mean error was +0.08. Too few have this ion or this ligand to give an error for those.", "scatter": "Independent searches of one solute's outer waters scatter by about 6 kJ/mol, which here is a standard deviation of about 0.08 in the value.", "standard potential against the hydrogen electrode, in V": {"ωB97M-V": 0.04, "PBE0-D3(BJ)": -0.1, "r²SCAN-D4": -0.65}, "agreement": "The 3 methods differ in sign, and span 0.69. They share the structures and the model of the water, whose errors aren't in that spread."}, {"model": "with no outer waters", "equation": "[TiF₂(OH)₂(H₂O)₂] + H⁺ + e⁻ ⇌ [TiF₂(OH)(H₂O)₃]", "known_error": "Against 76 potentials that were measured, or follow from measured constants, ωB97M-V's values with no outer waters were 0.47 V off on average (83% of their mean size), with a mean error of +0.43. The other methods' average misses were: PBE0-D3(BJ) 0.36, r²SCAN-D4 0.27, LC-ωPBE-D3(BJ) 0.44, CCSD(T) 0.29 (on 12). Between like-charged cases that differ only in the ion or the ligand, the 104 changes were off by 29% of their measured mean size, and 99% of the 83 of 0.2 V or more had the right sign. Within one oxidation state, the 46 changes were off by 18% of their measured mean size, and 100% of the 35 of 0.2 V or more had the right sign. The check of ωB97M-V, whose marks were 0.3 V, 50% and 85%, was missed. For the 4 with this case's charges, the mean error was +0.25. Too few have this ion or this ligand to give an error for those.", "standard potential against the hydrogen electrode, in V": {"ωB97M-V": -0.19, "PBE0-D3(BJ)": -0.36, "r²SCAN-D4": -0.89, "LC-ωPBE-D3(BJ)": -0.11}, "agreement": "The 4 methods agree in sign, and span 0.78, or 411% of ωB97M-V's value. They share the structures and the model of the water, whose errors aren't in that spread.", "in_another_continuum": {"ωB97M-V in C-PCM": -0.27}}], "change_per_unit_of_pH_V": -0.059, "free_energy's_parts_kJ_per_mol, with H₂ as the reductant": {"ωB97M-V energy in a vacuum": 25.2, "ωB97M-V SMD solvation": -35.6, "B3LYP-D4 nuclear motion, with spin and symmetry": 29.0, "total with no outer waters": 18.7, "ωB97M-V change to the model with outer waters": -22.9, "total with 12 outer waters": -4.2}, "species": [{"species": "[TiF₂(OH)₂(H₂O)₂]", "spin": "singlet", "coordination_number": 6, "shape": "distorted octahedral", "opposite_each_other": ["F and F", "H₂O and OH", "H₂O and OH"], "bonds_to_the_centre": [{"donor": "F", "B3LYP-D4_lengths_Å": [1.856, 1.858], "ωB97M-V_bond_orders": [0.66, 0.66]}, {"donor": "OH", "B3LYP-D4_lengths_Å": [1.815, 1.815], "ωB97M-V_bond_orders": [1.03, 1.03]}, {"donor": "H₂O", "B3LYP-D4_lengths_Å": [2.276, 2.283], "ωB97M-V_bond_orders": [0.24, 0.23]}], "ωB97M-V_charges_e": {"Ti": 1.56, "F, on average": -0.58, "H₂O, on average": 0.14, "OH, on average": -0.34}, "most_positive_proton": {"on": "O", "ωB97M-V_charge_e": 0.431, "B3LYP-D4_bond_length_Å": 0.971}, "ωB97M-V_levels_eV": {"highest filled": -11.483, "lowest empty": 0.279}, "ωB97M-V_dipole_D": 10.34, "ωB97M-V_SMD_solvation_energy_kJ_per_mol": -127.9, "B3LYP-D4_zero_point_energy_kJ_per_mol": 202.5, "symmetry_number": 2, "searched": {"relaxations by the learned potential": 264, "constitutions ranked by DFT": 23, "forms that DFT began to relax": 8}, "other_forms": [{"form": "[TiF₂(OH)₂(H₂O)]", "spin": "singlet", "shape": "trigonal bipyramidal", "donors": {"F": 2, "OH": 2, "H₂O": 1}, "free_energy_above_it_with_no_outer_waters_kJ_per_mol": {"ωB97M-V": 6.6, "PBE0-D3(BJ)": 1.2, "r²SCAN-D4": 8.5, "LC-ωPBE-D3(BJ)": 1.0}}, {"form": "[TiOF₂(H₂O)₂]", "spin": "singlet", "shape": "square pyramidal", "donors": {"F": 2, "O": 1, "H₂O": 2}, "free_energy_above_it_with_no_outer_waters_kJ_per_mol": {"ωB97M-V": 17.2, "PBE0-D3(BJ)": 14.9, "r²SCAN-D4": 25.7, "LC-ωPBE-D3(BJ)": 8.1}}], "B3LYP-D4_harmonic_wavenumbers_cm⁻¹": "37 111 115 126 131 149 156 183 194 207 237 239 252 255 258 372 400 419 520 531 540 548 605 685 695 1566 1571 3752 3754 3787 3793 3831 3831", "B3LYP-D4_atoms_Å": "Ti 0.000 0.000 0.000; F -0.086 -1.580 0.974; F 0.632 0.993 -1.435; O 2.192 -0.637 -0.022; O -1.775 0.335 -0.170; O 0.381 1.158 1.345; O -0.148 -1.531 -1.678; H 2.663 -0.483 -0.857; H 2.349 -1.568 0.204; H -2.380 -0.074 -0.810; H 1.255 1.321 1.733; H 0.395 -1.348 -2.462; H 0.055 -2.445 -1.421", "its_clusters_with_outer_waters": [{"hydrogen_bonds_given_to_the_outer_waters": 6, "hydrogen_bonds_taken_from_them": 4, "ωB97M-V_charge_on_them_e": 0.28, "B3LYP-D4_bonds_to_the_centre_Å": {"F": [1.883, 1.911], "OH": [1.793, 1.815], "H₂O": [2.174, 2.395]}, "ωB97M-V_chemical_potential_less_that_with_no_outer_waters_kJ_per_mol": -2.0}], "the_first_cluster's_B3LYP-D4_atoms_Å": "Ti 0.000 0.000 0.000; F -0.377 -1.539 1.069; F 0.780 1.020 -1.377; O 2.127 -1.098 -0.104; O -1.684 0.612 -0.058; O 0.679 1.002 1.352; O -0.364 -1.373 -1.646; H 2.583 -1.015 -0.978; H 2.086 -2.072 0.072; H -2.464 0.053 -0.346; H 1.647 1.032 1.556; H 0.144 -1.213 -2.487; H -0.337 -2.351 -1.491; O 4.671 0.088 3.846; H 4.112 -0.465 4.416; H 5.477 -0.436 3.718; O 1.075 -0.973 -3.884; H 1.982 -0.981 -3.490; H 1.048 -1.733 -4.484; O -3.696 -1.036 -0.741; H -3.301 -1.888 -0.425; H -3.754 -1.126 -1.704; O 0.807 -3.220 2.828; H 0.356 -2.512 2.320; H 1.398 -2.756 3.439; O 4.675 1.465 -2.609; H 5.581 1.456 -2.267; H 4.132 1.898 -1.897; O 1.940 -3.781 0.381; H 1.658 -3.746 1.324; H 2.759 -4.330 0.341; O -0.242 -4.048 -1.197; H -0.078 -4.606 -1.971; H 0.585 -4.081 -0.648; O 3.430 -0.928 -2.510; H 3.955 -0.084 -2.578; H 4.063 -1.648 -2.652; O -2.425 -3.210 0.377; H -1.781 -2.607 0.803; H -1.853 -3.687 -0.259; O 3.398 0.757 1.485; H 3.861 0.490 2.313; H 3.158 -0.068 1.008; O 3.020 2.476 -0.706; H 3.271 2.008 0.118; H 2.189 2.032 -0.975; O 4.241 -5.296 0.246; H 4.974 -4.813 -0.167; H 4.140 -6.094 -0.298"}, {"species": "[TiF₂(OH)(H₂O)₃]", "spin": "doublet", "spins_tried": ["doublet"], "ωB97M-V_⟨S²⟩": 0.751, "coordination_number": 6, "shape": "octahedral", "opposite_each_other": ["F and F", "H₂O and H₂O", "H₂O and OH"], "bonds_to_the_centre": [{"donor": "F", "B3LYP-D4_lengths_Å": [1.887, 1.887], "ωB97M-V_bond_orders": [0.61, 0.61]}, {"donor": "OH", "B3LYP-D4_lengths_Å": [1.947], "ωB97M-V_bond_orders": [0.69]}, {"donor": "H₂O", "B3LYP-D4_lengths_Å": [2.147, 2.234, 2.334], "ωB97M-V_bond_orders": [0.32, 0.26, 0.2]}], "ωB97M-V_charges_e": {"Ti": 1.41, "F, on average": -0.63, "H₂O, on average": 0.14, "OH": -0.58}, "ωB97M-V_spin_on_the_centre": 0.97, "most_positive_proton": {"on": "O", "ωB97M-V_charge_e": 0.438, "B3LYP-D4_bond_length_Å": 0.971}, "ωB97M-V_levels_eV": {"highest filled": -7.745, "lowest empty": 0.548}, "ωB97M-V_dipole_D": 8.45, "ωB97M-V_SMD_solvation_energy_kJ_per_mol": -163.4, "B3LYP-D4_zero_point_energy_kJ_per_mol": 233.7, "symmetry_number": 2, "searched": {"relaxations by the learned potential": 132, "constitutions ranked by DFT": 7, "forms that DFT began to relax": 7}, "other_forms": [{"form": "[TiF₂(OH)(H₂O)₂]", "spin": "doublet", "shape": "trigonal bipyramidal", "donors": {"F": 2, "H₂O": 2, "OH": 1}, "free_energy_above_it_with_no_outer_waters_kJ_per_mol": {"ωB97M-V": 10.8, "PBE0-D3(BJ)": 4.0, "r²SCAN-D4": 9.7, "LC-ωPBE-D3(BJ)": 5.2}}], "B3LYP-D4_harmonic_wavenumbers_cm⁻¹": "31i 82 104 115 130 137 161 168 182 183 194 201 237 284 303 319 352 367 404 494 496 530 540 567 575 654 1570 1573 1577 3749 3751 3761 3788 3824 3826 3838", "B3LYP-D4_atoms_Å": "Ti 0.000 0.000 0.000; F -1.469 1.185 0.002; F 1.289 -1.214 -0.653; O 1.041 1.529 -1.252; O -1.007 -1.469 1.199; O -1.181 -0.871 -1.815; O 0.897 0.589 1.624; H 1.590 1.175 -1.971; H 0.461 2.185 -1.672; H -1.383 -2.268 0.797; H -0.615 -1.740 2.045; H -0.623 -1.222 -2.527; H -1.784 -0.245 -2.247; H 1.525 1.321 1.530", "its_clusters_with_outer_waters": [{"hydrogen_bonds_given_to_the_outer_waters": 6, "hydrogen_bonds_taken_from_them": 6, "ωB97M-V_charge_on_them_e": 0.09, "B3LYP-D4_bonds_to_the_centre_Å": {"F": [1.887, 1.961], "OH": [1.956], "H₂O": [2.134, 2.166, 2.365]}, "ωB97M-V_chemical_potential_less_that_with_no_outer_waters_kJ_per_mol": -24.8}], "the_first_cluster's_B3LYP-D4_atoms_Å": "Ti 0.000 0.000 0.000; F -1.533 1.070 -0.255; F 1.494 -1.254 -0.201; O 1.059 1.505 -1.143; O -1.181 -1.413 1.079; O -0.571 -1.099 -2.014; O 0.625 0.643 1.738; H 1.969 1.283 -1.478; H 0.543 1.807 -1.938; H -1.451 -2.210 0.552; H -0.785 -1.697 1.933; H 0.241 -1.275 -2.535; H -1.191 -0.619 -2.619; H 1.334 1.304 1.743; O 0.450 -1.509 3.285; H 0.157 -1.336 4.191; H 0.618 -0.617 2.860; O 3.503 0.798 -2.089; H 3.174 -0.006 -2.542; H 3.854 0.457 -1.235; O -0.042 -5.123 0.244; H 0.521 -5.624 -0.366; H 0.578 -4.530 0.741; O -3.899 0.310 -1.309; H -4.057 -0.631 -1.042; H -3.098 0.592 -0.816; O 1.630 -3.370 1.524; H 1.658 -2.665 0.844; H 1.236 -2.906 2.292; O -1.765 -3.275 -0.763; H -1.282 -2.658 -1.358; H -1.138 -4.000 -0.515; O 2.077 -1.553 -2.818; H 2.404 -2.387 -3.187; H 2.061 -1.678 -1.846; O -2.333 0.328 -3.507; H -3.051 0.321 -2.821; H -2.718 -0.027 -4.322; O -4.343 -2.311 -0.634; H -3.462 -2.752 -0.631; H -4.667 -2.392 0.276; O -0.439 2.331 -3.236; H 0.054 2.423 -4.065; H -1.127 1.649 -3.418; O 3.974 -0.259 0.452; H 4.607 -0.988 0.539; H 3.102 -0.691 0.346; O -6.084 1.871 -0.670; H -5.308 1.310 -0.911; H -6.711 1.746 -1.398"}], "run_times": ["a search by a learned potential (OrbMol-v2, with a cheap continuum), with single points by B3LYP-D4 in C-PCM water in PySCF, 2 runs (3 to 16 atoms): 18 to 168 s each on 8 vCPUs (AMD EPYC).", "relaxation of the likeliest forms by B3LYP-D4 in C-PCM water, in PySCF, 3 runs (13 to 17 atoms): 128 to 715 s each on 8 vCPUs (AMD EPYC, Intel Xeon).", "a search by a learned potential (OrbMol-v2, with a cheap continuum), with single points and forces by B3LYP-D4 in C-PCM water in PySCF, 2 runs (16 to 17 atoms): 218 to 251 s each on 8 vCPUs (AMD EPYC).", "relaxation of the likeliest forms by B3LYP-D4 in C-PCM water, in PySCF (3 atoms): 17 s on 4 vCPUs (AMD EPYC).", "vibrations by B3LYP-D4 in C-PCM water, in PySCF, 5 runs (2 to 11 atoms): 5 to 381 s each on 4 vCPUs (AMD EPYC, Intel Xeon).", "def2-TZVPD single points in PySCF, in four functionals in SMD water, and in ωB97M-V also in C-PCM and a vacuum, 12 runs (2 to 14 atoms): 5 to 358 s each on 4 vCPUs (AMD EPYC, Intel Xeon).", "vibrations by B3LYP-D4 in C-PCM water, in PySCF, 2 runs (13 to 14 atoms): 174 to 258 s each on 16 vCPUs (AMD EPYC, Intel Xeon).", "a search for forms with more bound waters by a learned potential (OrbMol-v2, with a cheap continuum), with single points by B3LYP-D4 in C-PCM water in PySCF (16 atoms): 48 s on 8 vCPUs (AMD EPYC).", "a search of outer waters by a learned potential (OrbMol-v2, with a cheap continuum), 2 runs (49 to 50 atoms): 703 to 716 s each on 32 vCPUs (AMD EPYC).", "relaxation with outer waters by B3LYP-D4 in C-PCM water, in PySCF, 4 runs (49 to 50 atoms): 533 to 1,283 s each on 16 vCPUs (AMD EPYC, Intel Xeon).", "a search of outer waters by a learned potential (OrbMol-v2, with a cheap continuum), with a closed-shell stand-in for the centre, 2 runs (49 to 50 atoms): 1,093 to 1,174 s each on 32 vCPUs (AMD EPYC).", "vibrations with outer waters by B3LYP-D4 in C-PCM water, in PySCF, 5 runs (49 to 50 atoms): 1,432 to 1,637 s each on 32 vCPUs (AMD EPYC, Intel Xeon).", "def2-TZVPD single points in PySCF, in three functionals in SMD water, 2 runs (49 to 50 atoms): 1,186 to 1,237 s each on 16 vCPUs (AMD EPYC).", "relaxation by B3LYP-D4 in C-PCM water, in PySCF (2 atoms): 17 s on 4 vCPUs (AMD EPYC)."]}